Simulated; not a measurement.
{"formula": "TiNi2B4", "space_group": "Immm", "property": "relaxed structure and formation energy", "method": {"name": "r²SCAN", "program": "dft", "known_error": "On alloys and other crystals with few anions or none in our tests, it missed measured formation enthalpies by 0.05 eV per atom and volumes by 1.5% on average. Its competing phases and elements may have used one too. Put on one zero, their energies agreed within 0.13 meV per atom in nine of ten, but about one magnetic run in fifty ended in another state."}, "notes": ["A learned potential took the relaxation's first steps, and DFT finished it. No distortion of lower symmetry was looked for, except any that an order of spins or orbitals brings, so the crystal may be unstable against one.", "The hull is built from a list of measured and predicted phases of these elements, in the same method. Most of those were relaxed by a learned potential and then loosely by DFT, which in a few left the potential's cell as it was.", "In our tests the cohesive energies of 22 transition metals missed by 0.4 eV per atom on average, and a compound carries its elements' errors in proportion.", "The states at the Fermi level are averaged over about 0.1 eV.", "A label such as B1 counts that element's sites, in the structure's order.", "Our list of phases has no other structure of this formula, so none was compared."], "values": {"formation_energy_eV_per_atom": -0.58, "energy_above_hull_meV_per_atom": 39, "cohesive_energy_eV_per_atom": 6.12, "band_gap_eV": 0.0, "states_at_fermi_level_per_eV_per_atom": 0.38, "unenhanced_sommerfeld_coefficient_mJ_per_K2_per_mol_of_atoms": 0.89, "density_g_per_cm3": 6.04, "volume_Å3_per_atom": 8.19, "magnetic_order": "none", "dimensions_of_bonding": 3, "is_polar": false, "nearest_neighbours_Å": {"B–B": 1.75, "Ni–B": 2.06, "Ti–B": 2.32}, "neighbours": {"Ti": "12 B (8 at 2.32 and 4 at 2.37 Å), 4 Ni at 2.78 Å and 4 Ti (2 at 2.98 and 2 at 3.10 Å)", "Ni": "7 B (1 at 2.06, 2 at 2.13 and 4 at 2.22 Å), 4 Ni at 2.63 Å and 2 Ti at 2.78 Å", "B1": "3 B (1 at 1.75 and 2 at 1.76 Å), 2 Ni at 2.13 Å and 4 Ti at 2.32 Å", "B2": "2 B at 1.76 Å (116° apart), 5 Ni (1 at 2.06 and 4 at 2.22 Å) and 2 Ti at 2.37 Å"}, "lowest_mixture_of_other_formulas": [{"formula": "Ni4B3", "space_group": "Pnma", "share_of_atoms": 0.5, "formation_energy_eV_per_atom": -0.283, "structure_is_from": "the Materials Project"}, {"formula": "TiB2", "space_group": "P6/mmm", "share_of_atoms": 0.429, "formation_energy_eV_per_atom": -1.115, "structure_is_from": "the Materials Project"}, {"formula": "B", "share_of_atoms": 0.071}], "energy_above_that_mixture_meV_per_atom": 39}, "structure": {"cell": {"a": 2.985, "b": 3.099, "c": 12.389}, "sites": [["Ti", "2a", 0, 0, 0], ["Ni", "4j", 0.5, 0, 0.1889], ["B", "4i", 0, 0, 0.4295], ["B", "4j", 0.5, 0, 0.3549]], "relaxed_in": "r²SCAN", "before_relaxation": {"source": "a calculated one from the Alexandria database", "space_group": "Immm", "cell": {"a": 2.999, "b": 3.117, "c": 12.464}, "sites": [["Ti", "2a", 0, 0, 0], ["Ni", "4j", 0.5, 0, 0.189], ["B", "4i", 0, 0, 0.4297], ["B", "4j", 0.5, 0, 0.3559]]}}, "notes_on_the_results": {"notes": ["The formation energy is relative to ω-Ti (lower in r²SCAN than its usual form), ferromagnetic fcc Ni and α-rhombohedral B.", "The relaxed crystal is itself among the listed phases, one from Alexandria.", "No lower state came from starting with parallel or opposed spins."]}, "run_times": {"relaxation_and_ground_state": ["The learned potential PET-OMat, first guess at the structure, which DFT may not use (7 atoms): 8 s on 4 vCPUs (Intel Xeon).", "r²SCAN single point, 9 runs: from 6 s (7 atoms, 512 k-points, light settings) to 20 s (14 atoms, 256 k-points, spin-polarised, light settings) on 4 vCPUs (AMD EPYC), summing to 99 s.", "r²SCAN single point, 3 runs (14 atoms, spin-polarised, light settings): from 9 s to 10 s (both of those: 288 k-points) on 16 vCPUs (AMD EPYC), summing to 29 s.", "r²SCAN relaxation (7 atoms, 675 k-points, 7 steps): 10 s on 4 vCPUs (AMD EPYC).", "r²SCAN single point with band energies (7 atoms, 800 k-points, bands at 623 k-points): 10 s on 16 vCPUs (AMD EPYC).", "Together these used 18 vCPU-minutes."]}}